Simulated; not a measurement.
{"formula": "Zr3Ni4Ge4", "space_group": "Immm", "property": "Seebeck coefficient against doping and temperature", "of": {"carriers": "holes"}, "method": {"name": "Boltzmann equation at a constant relaxation time, on r²SCAN's bands with spin–orbit coupling", "program": "The DFT code and BoltzTraP2 26.3.1", "known_error": "In our tests on six undoped semimetals at 300 K, it had the wrong sign in four, and missed the measured coefficients by 9 to 177 μV/K. In later tests with the DFT code on ScAs and WSi₂, whose bands overlap by over 1 eV, it had the right signs, and missed their small coefficients by up to 7 μV/K. Our only test on a doped crystal whose bands overlap by over 0.1 eV in r²SCAN was Cu₃SbSe₄, which is really a semiconductor, and there it missed measured coefficients by up to 340 μV/K."}, "notes": ["BoltzTraP2 interpolated the bands from 831 k-points that symmetry leaves distinct, and misses further points near the edges by about 6 meV.", "Each mass is that of one parabolic band with as many holes and the same conductivity or Seebeck coefficient. Those are of the holes alone, and count the undoped crystal's own among them.", "The values without an axis are for grains of all orientations side by side.", "While one sign of carrier conducts, the coefficient depends on how the relaxation time changes with energy, and not on its length. The second set of values has scattering in proportion to the density of states, which in doped crystals missed measurements by more, nearly always falling short, and sometimes had the wrong sign. Among undoped semimetals it had the measured sign in CoSi, NbP, NbAs, TaAs and ScAs, but on r²SCAN's bands not in Fe₂VAl.", "Doping only moves the Fermi level in the static crystal's bands, which is crude at 10²¹ per cm³. Phonon drag and polarons are left out, and whether the crystal can be so doped or so heated isn't calculated."], "caution": "Some of these results are doubtful; see the notes after them.", "values": {"net_doping_per_cm3": [1e+18, 1e+19, 1e+20, 1e+21], "seebeck_coefficient_microvolt_per_K": {"300 K": [11, 11, 13, 20], "600 K": [16, 16, 17, 25], "900 K": [12, 12, 13, 19]}, "seebeck_coefficient_with_scattering_by_density_of_states_microvolt_per_K": {"300 K": [81, 81, 80, 29], "600 K": [62, 62, 59, 26], "900 K": [38, 38, 36, 18]}, "seebeck_coefficient_by_axis_microvolt_per_K": {"a": {"300 K": [14, 15, 15, 16], "600 K": [23, 23, 23, 25], "900 K": [25, 25, 25, 27]}, "b": {"300 K": [30, 30, 31, 29], "600 K": [35, 35, 36, 34], "900 K": [23, 23, 24, 24]}, "c": {"300 K": [-79, -79, -77, -1], "600 K": [-84, -83, -80, -25], "900 K": [-74, -74, -71, -40]}}, "conductivity_over_relaxation_time_1e18_per_ohm_m_s": {"300 K": [72, 72, 73, 86], "600 K": [81, 81, 81, 90], "900 K": [88, 88, 88, 92]}, "conductivity_over_relaxation_time_by_axis_1e18_per_ohm_m_s": {"a": {"300 K": [120, 120, 120, 140], "600 K": [130, 130, 130, 140], "900 K": [130, 130, 130, 140]}, "b": {"300 K": [78, 78, 80, 110], "600 K": [91, 91, 93, 110], "900 K": [99, 99, 100, 110]}, "c": {"300 K": [20, 20, 19, 14], "600 K": [25, 25, 25, 20], "900 K": [32, 32, 32, 28]}}, "undoped_seebeck_coefficient_microvolt_per_K": {"300 K": 11, "600 K": 16, "900 K": 12}, "undoped_seebeck_coefficient_with_scattering_by_density_of_states_microvolt_per_K": {"300 K": 81, "600 K": 62, "900 K": 38}, "undoped_seebeck_coefficient_by_axis_microvolt_per_K": {"a": {"300 K": 14, "600 K": 23, "900 K": 25}, "b": {"300 K": 30, "600 K": 35, "900 K": 23}, "c": {"300 K": -79, "600 K": -84, "900 K": -74}}, "undoped_conductivity_over_relaxation_time_1e18_per_ohm_m_s": {"300 K": 72, "600 K": 81, "900 K": 88}, "undoped_conductivity_over_relaxation_time_by_axis_1e18_per_ohm_m_s": {"a": {"300 K": 120, "600 K": 130, "900 K": 130}, "b": {"300 K": 78, "600 K": 91, "900 K": 99}, "c": {"300 K": 20, "600 K": 25, "900 K": 32}}, "undoped_carriers_of_each_sign_per_cm3": {"300 K": 6e+20, "600 K": 8.5e+20, "900 K": 1.2e+21}, "fermi_level_below_the_valence_band_top_eV": {"300 K": [0.37, 0.37, 0.38, 0.44], "600 K": [0.39, 0.39, 0.4, 0.45], "900 K": [0.4, 0.4, 0.41, 0.45]}, "conductivity_mass_in_electron_masses": {"300 K": [0.27, 0.27, 0.28, 0.36], "600 K": [0.36, 0.36, 0.36, 0.45], "900 K": [0.51, 0.51, 0.51, 0.61]}, "seebeck_mass_in_electron_masses": {"300 K": [0.95, 0.95, 0.95, 0.89], "600 K": [0.96, 0.96, 0.96, 0.92], "900 K": [1.0, 1.0, 1.0, 0.97]}, "highest_power_factor_over_relaxation_time_1e10_W_per_m_K2_s": {"300 K": 3.6, "600 K": 5.5, "900 K": 3.4}, "doping_at_that_power_factor_per_cm3": {"300 K": 1e+21, "600 K": 1e+21, "900 K": 1e+21}, "seebeck_coefficient_at_that_power_factor_microvolt_per_K": {"300 K": 20, "600 K": 25, "900 K": 19}, "overlap_of_these_bands_eV": 0.41}, "structure": {"cell": {"a": 3.919, "b": 6.5, "c": 12.927}, "sites": [["Zr", "2a", 0, 0, 0], ["Zr", "4j", 0.5, 0, 0.3719], ["Ni", "8l", 0, 0.3009, 0.3226], ["Ge", "4h", 0, 0.1993, 0.5], ["Ge", "4i", 0, 0, 0.2133]], "relaxed_in": "r²SCAN", "starting_structure": "a calculated one from the Materials Cloud three-dimensional crystals database, as copied in the data set Massive Atomic Diversity"}, "ground_state": {"method": "r²SCAN", "program": "dft", "energy_above_hull_meV_per_atom": 0, "magnetic_order": "none"}, "notes_on_the_results": {"notes": ["The undoped crystal's own electrons and holes change the coefficient by 10 μV/K or more up to 10²⁰ per cm³ at 300 K, up to 10²¹ at 600 K and up to 10²¹ at 900 K, and the second set's often at heavier doping and lower temperature too. Those values hang on the overlap, and on giving electrons and holes the same relaxation time. HSE06 gives these bands no gap.", "The bands have an overlap of 0.41 eV, against an overlap of 0.41 eV without spin–orbit coupling. A narrow gap or an overlap can change much with the method, and these results with it.", "Within 0.3 eV of their top, the valence bands have maxima at a point near k = (0.19, 0, 0.02) (2 valleys), at a point near k = (0.14, 0, 0.89) (4 valleys, 0.25 eV lower) and at a point near k = (0.12, 0.52, 0.29) (4 valleys, 0.26 eV lower). Here k is in the reciprocal axes of the conventional cell. Valleys with a barrier of under 15 meV between them count as one.", "If the real crystal has a gap, even HSE06 may leave it too narrow or closed, since the structure was relaxed without one, which can move the bonds that set it.", "The undoped values hang on the overlap, and the coefficient above all on the assumption that electrons and holes have the same relaxation time.", "The highest power factor is sought among the dopings of 10¹⁷ to 10²¹ per cm³ that give the coefficient the carriers' own sign, and leave the Fermi level within 0.5 eV of the overlap. At 300, 600 and 900 K it is still rising at one of those limits. At 300, 600 and 900 K its coefficient is under 100 μV/K in size, so the carriers' own conduction of heat would leave a poor thermoelectric."]}, "run_times": {"this_property": ["r²SCAN+SOC single point with band energies, 7 runs (11 atoms, 432 k-points): from 31 s (bands at 51 k-points) to 58 s (bands at 133 k-points) on 16 vCPUs (AMD EPYC), summing to 5.7 min.", "BoltzTraP2, band interpolation and Boltzmann transport (11 atoms, 11 bands, 831 irreducible k-points): 36 s on 4 vCPUs (AMD EPYC).", "BoltzTraP2, band interpolation and search for valleys (11 atoms, 11 bands, 831 irreducible k-points): 29 s on 4 vCPUs (AMD EPYC).", "Together these used 95 vCPU-minutes."]}}